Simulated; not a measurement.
{"formula": "CoMn2O6", "space_group": "C2/m", "property": "orbital make-up of the electronic states", "method": {"name": "r²SCAN+U+rVV10 (U = 2.3 eV on Co and 1.7 eV on Mn), with Löwdin's projections of the states", "program": "our DFT code", "known_error": "In our tests on eleven compounds of Cr to Ni, VASP's U, which acts on other orbitals than our DFT code's, gave the d states 1 to 9 points more of the valence edge, in one made the lowest empty state another band's, and moved the d states' centre up by up to 0.4 eV and the anion's p down by up to 0.6 in the five where those were compared, while another choice of orbitals often changes a share by 10 to 60% of itself."}, "notes": ["Our DFT code projects the states on free atoms' orbitals, made orthogonal by Löwdin's method, and our own script averages over energy, so counts and shares are approximate.", "A shell's centre is the mean energy of the middle 80% of its filled states, over all its element's atoms, and its marks are the means around their 10% and 90% points. Its count includes its share of the bonds, so a formally empty shell has one too.", "What a shell has below the lowest energy that is counted, as in the 2s bands of N, O and F, is left out, so its count can be short.", "Energies are from the valence-band top, and states are counted down to −12 eV. A shell may have gaps between its marks, so its centre is a mean and needn't be a level. Weight in a distant band can pull a mark far out, and the centre too.", "The U lowers the filled states of the shell that it acts on and raises the empty ones, so these figures depend on its size.", "The shares of the highest filled and the lowest empty state are means over any states that are degenerate with them. Those within 0.3 eV can differ, since a flatter band nearby can outweigh that state.", "The rest of the states lies in shells that aren't named, such as most elements' outer s, or in no orbital, as between the atoms. Most metals' empty p shells aren't projected on, so their neighbours' counts and shares take in part of that weight.", "The remaining notes are on the crystal's structure and ground state.", "In our tests on oxides, the gap in r²SCAN with a U missed measured ones by 0.5 eV on average, and was about as often too wide as too narrow.", "r²SCAN+U+rVV10 can choose the wrong magnetic order, or give one to a crystal that really has none."], "caution": "The crystal's structure or ground state is in some doubt; see the notes after the results.", "values": {"filled_shells": {"Co 3d": {"electrons_per_atom": 6.9, "centre_eV": -3.72, "lower_mark_eV": -6.0, "upper_mark_eV": -1.1}, "Mn 3d": {"electrons_per_atom": 4.8, "centre_eV": -3.91, "lower_mark_eV": -6.2, "upper_mark_eV": -1.4}, "O 2p": {"electrons_per_atom": 4.8, "centre_eV": -2.99, "lower_mark_eV": -5.6, "upper_mark_eV": -0.8}}, "shares_within_0.3_eV_of_the_valence_band_top_percent": {"O 2p": 85, "Mn 3d": 10, "Co 3d": 3, "the rest": 2}, "shares_within_0.3_eV_of_the_conduction_band_bottom_percent": {"Co 3d": 68, "O 2p": 24, "Mn 3d": 5, "the rest": 3}, "shares_of_the_highest_filled_state_percent": {"O 2p": 87, "Mn 3d": 12, "the rest": 2}, "shares_of_the_lowest_empty_state_percent": {"O 2p": 43, "Co 3d": 42, "Mn 3d": 8, "the rest": 6}, "other_spins_edge_below_the_valence_band_top_eV": 0.23, "other_spins_edge_above_the_conduction_band_bottom_eV": 0.2, "top_and_bottom_have_opposite_spins": false}, "structure": {"cell": {"a": 10.08, "b": 2.85, "c": 6.614, "beta": 102.86}, "sites": [["Co", "2a", 0, 0, 0], ["Mn", "4i", 0.3341, 0, 0.6686], ["O", "4i", 0.0381, 0, 0.2905], ["O", "4i", 0.294, 0, 0.3728], ["O", "4i", 0.3746, 0, 0.9621]], "relaxed_in": "r²SCAN+U+rVV10 (U = 2.3 eV on Co and 1.7 eV on Mn)", "starting_structure": "a calculated one from the Alexandria database"}, "ground_state": {"method": "r²SCAN+U+rVV10", "program": "our DFT code", "energy_above_hull_meV_per_atom": 122, "magnetic_order": "ferromagnetic"}, "notes_on_the_results": {"notes": ["The remaining notes are on the crystal's structure and ground state.", "The electrons with a U may settle in several states, and this is the lowest that a search found in this cell."]}, "run_times": {"this_property": ["Our DFT code, r²SCAN+U+rVV10 single point with density of states (9 atoms, 324 k-points, 3,600-point k-mesh for the density of states, spin-polarised): 56 s on 16 vCPUs (AMD EPYC)."]}}